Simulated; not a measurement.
{"formula": "HfTi2InB", "space_group": "P4/mmm", "property": "plasma frequency and Fermi velocity", "method": {"name": "r²SCAN", "program": "The DFT code and BoltzTraP2 26.3.1", "known_error": "In our tests on 28 metals, its plasma frequencies missed the measured ones by 13% in the median and were mostly too high, most of all in the magnets Fe and FeSn, at 1.7 and 2.6 times the measured."}, "notes": ["BoltzTraP2 interpolated the bands from 10016 irreducible k-points. The sums over the Fermi surface are at 300 K, without spin–orbit coupling, averaged over magnetic domains. The plasma frequency is Drude's, unscreened. All electrons are taken to have one mean free path λ, which isn't calculated. Correlations that make electrons heavier are left out.", "These are the figures of the magnetic order that is given, and can change much with that order."], "caution": "Some of these results are doubtful; see the notes after them.", "structure": {"cell": {"a": 4.356, "c": 4.54}, "sites": [["Hf", "1a", 0, 0, 0], ["Ti", "2e", 0, 0.5, 0.5], ["In", "1c", 0.5, 0.5, 0], ["B", "1b", 0, 0, 0.5]], "relaxed_in": "r²SCAN", "starting_structure": "a calculated one from the Alexandria database"}, "values": {"plasma_frequency_eV": 1.34, "rms_fermi_velocity_1e5_m_per_s": 2.32, "resistivity_times_mean_free_path_1e-16_ohm_m2": 68.6, "lowest_plasma_frequency_eV": 1.32, "highest_plasma_frequency_eV": 1.34, "resistivity_times_mean_free_path_along_best_axis_1e-16_ohm_m2": 67.4, "resistivity_times_mean_free_path_along_worst_axis_1e-16_ohm_m2": 69.2}, "ground_state": {"method": "r²SCAN", "program": "dft", "energy_above_hull_meV_per_atom": 35, "magnetic_order": "antiferromagnetic"}, "notes_on_the_results": {"notes": ["The plasma frequency is 1.34 eV in the ab plane and 1.32 along c, with a root mean square of 1.34. On their own k-mesh, these sums have 0.22 states per eV and atom at the Fermi level.", "The resistivity times λ is 69.2 × 10⁻¹⁶ Ω m² in the ab plane and 67.4 along c, with a harmonic mean of 68.6.", "In this method it has few carriers, whose number rests on a slight overlap of the bands, so these figures are only rough.", "The remaining notes are on the crystal's structure and ground state.", "Only some starts reach its moments, and DFT often gives such a metal moments that the real one lacks, so this one's may not be real.", "In its magnetic order, a distortion strains the crystal by up to 0.3%, which is averaged out in the structure that is given."]}, "run_times": {"this_property": ["r²SCAN single point with band energies, 24 runs (10 atoms, 8×8×8 k-mesh, spin-polarised): from 21 s (bands at 320 k-points) to 59 s (bands at 1,002 k-points) on 16 vCPUs (AMD EPYC), summing to 15 min.", "BoltzTraP2, band interpolation and Boltzmann transport, 4 runs (10 atoms, 10 bands): from 5 s (77 irreducible k-points) to 10 s (1,269 irreducible k-points) on 4 vCPUs (AMD EPYC), summing to 26 s.", "BoltzTraP2, band interpolation and Boltzmann transport, 2 runs (10 atoms, 10 bands): 59 s (3,736 irreducible k-points) and 5.9 min (10,016 irreducible k-points) on 32 vCPUs (AMD EPYC).", "Together these used 7.8 vCPU-hours."]}}